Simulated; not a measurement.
{"formula": "Rh3Sb", "space_group": "P6_3/mmc", "property": "electric field gradients and quadrupole couplings", "method": {"name": "r²SCAN", "program": "dft", "known_error": "In our tests on 74 crystals, 83 quadrupole couplings of various elements lay typically 10% from the measured ones, and within 25% four times in five, though small ones can be far off."}, "notes": ["The gradients are for atoms at rest. Vzz is the tensor's principal value of largest size. A coupling is the size of eQVzz/h, for the isotope's tabulated quadrupole moment Q (Stone, IAEA, INDC(NDS)-0833, 2021).", "Spin–orbit coupling is left out, which can move the gradients at and beside Sb. In our tests it moved some heavy elements' by next to nothing, and Bi's in Bi₂Se₃ by over half."], "caution": "Some of these results are doubtful; see the notes after them.", "structure": {"cell": {"a": 5.609, "c": 4.448}, "sites": [["Rh", "6h", 0.8364, 0.6728, 0.25], ["Sb", "2c", "1/3", "2/3", 0.25]], "relaxed_in": "r²SCAN", "starting_structure": "a calculated one from the Alexandria database"}, "values": {"sites": {"Rh": {"Vzz_1e21_V_per_m2": -2.45, "asymmetry": 0.65}, "Sb": {"Vzz_1e21_V_per_m2": -4.55, "asymmetry": 0.0, "Vzz_axis": "along c", "isotope": "121Sb", "quadrupole_coupling_size_MHz": 59.7, "highest_NQR_line_MHz": 17.9}}}, "ground_state": {"method": "r²SCAN", "program": "dft", "energy_above_hull_meV_per_atom": 61, "magnetic_order": "none"}, "notes_on_the_results": {"notes": ["By Löwdin's projections, Sb's p orbital along the axis of Vzz holds 1.10 electrons, and the two across it 1.05 each on average. These counts move charge from anions to cations, so they compare only between sites with like neighbours, and to about 0.03 electron. In our tests an imbalance of under 0.2 electron followed the gradient poorly.", "At Rh, a coarser mesh of k-points may change the gradient by up to a quarter, or by 0.04 × 10²¹ V/m² where it is small.", "The remaining notes are on the crystal's structure and ground state.", "Another structure of this formula, one from the Materials Project in space group Pm-3m, lies 52 meV per atom below the crystal."]}, "run_times": {"this_property": ["r²SCAN single point with electric field gradients (8 atoms, 4,050 k-points): 5 s on 16 vCPUs (AMD EPYC).", "r²SCAN single point with electric field gradients (8 atoms, 2,016 k-points): 44 s on 4 vCPUs (Intel Xeon).", "r²SCAN single point (8 atoms, 891 k-points): 32 s on 4 vCPUs (Intel Xeon).", "Together these used 6.4 vCPU-minutes."]}}